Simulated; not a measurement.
{"formula": "Zr2Fe3Ge", "space_group": "P6_3/mmc", "property": "Raman spectrum", "method": {"name": "harmonic modes at Γ, from force constants by displacements in r²SCAN", "program": "The DFT code, with our own scripts for the modes and their symmetries", "known_error": "In our tests on 8 metals, half of 23 measured Raman lines were met within 2.1%, but three were 13 to 15% off."}, "notes": ["Only a few kinds of bond are examined in naming a mode's motion, so it may also stretch others.", "The lines' areas aren't calculated.", "Scattering by magnons is left out.", "The k-points can move a metal's low modes far: in our tests a denser mesh raised one by half in one metal, and made a large imaginary one real in another.", "The remaining notes are on the crystal's structure and ground state.", "r²SCAN puts the magnetic metals Cr, Fe and Co too low in energy beside many of their compounds, so one that has been made can seem unstable, most of all where that element is among its competing phases.", "r²SCAN can give a metal moments that are too large, or that the real one lacks, and can choose the wrong order."], "caution": "Some of these results are doubtful; see the notes after them.", "values": {"lines_allowed_by_symmetry": 7, "strongest_line_cm-1": null, "strongest_line_percent_of_area": null, "strongest_line_efficiency_1e-9_per_cm_per_sr": null, "total_efficiency_1e-9_per_cm_per_sr": null, "lines": [{"frequency_cm-1": 124, "symmetry": "E2g", "kinetic_energy_and_motion": "Fe 94%"}, {"frequency_cm-1": 194, "symmetry": "A1g", "kinetic_energy_and_motion": "Zr 100%"}, {"frequency_cm-1": 194, "symmetry": "E2g", "kinetic_energy_and_motion": "Zr 86%"}, {"frequency_cm-1": 199, "symmetry": "E1g", "kinetic_energy_and_motion": "Zr 100%"}, {"frequency_cm-1": 220, "symmetry": "E1g", "kinetic_energy_and_motion": "Fe 100%; stretches Fe–Ge"}, {"frequency_cm-1": 247, "symmetry": "E2g", "kinetic_energy_and_motion": "Fe 92%"}, {"frequency_cm-1": 297, "symmetry": "A1g", "kinetic_energy_and_motion": "Fe 100%"}], "optical_modes_by_where_symmetry_allows_them": {"Raman": "2A1g + 2E1g + 3E2g", "infrared": "2A2u + 3E1u", "neither Raman nor infrared": "A2g + 2B1g + B1u + 3B2u + 3E2u"}}, "structure": {"cell": {"a": 5.016, "c": 8.312}, "sites": [["Zr", "4f", "1/3", "2/3", 0.0646], ["Fe", "6h", 0.8286, 0.6572, 0.25], ["Ge", "2a", 0, 0, 0]], "relaxed_in": "r²SCAN", "starting_structure": "a calculated one from the Materials Project"}, "ground_state": {"method": "r²SCAN", "program": "dft", "energy_above_hull_meV_per_atom": 40, "magnetic_order": "ferrimagnetic"}, "notes_on_the_results": {"notes": ["In r²SCAN the crystal has no gap, so any laser would be in resonance.", "A separate calculation of its harmonic spectrum, by frozen waves, found no imaginary mode at its own wavevectors."]}, "run_times": {"this_property": ["r²SCAN finite-difference Γ-point phonons with their ground state (12 atoms, 600 k-points, spin-polarised): 12 min on 16 vCPUs (Intel Xeon)."]}}